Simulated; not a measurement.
{"formula": "Na3AgO2", "space_group": "Ibam", "property": "Bader charges", "method": {"name": "r²SCAN, with Bader's analysis of the density", "program": "our DFT code", "known_error": "In our tests on over 100 crystals, our DFT code's and VASP's mean charges of an element differed by 0.01 e in the median, and by about 0.3 e at most, in perchlorates, where our DFT code's match a calculation with all the electrons."}, "notes": ["A Bader charge is not an oxidation state: in a salt it's usually smaller, and in an alloy it also counts how the atoms share the space.", "Our own script averages the atoms' charges, and gives any maximum of the density on a bond between two like atoms of a non-metal or metalloid to those atoms.", "The remaining notes are on the crystal's structure and ground state.", "r²SCAN puts Cu's and Ag's filled d levels too high, so such a compound's gap is typically 0.8 to 1.5 eV too narrow, and can close."], "caution": "The crystal's structure or ground state is in some doubt; see the notes after the results.", "values": {"mean_charges_e": {"Na": 0.84, "Ag": 0.26, "O": -1.39}, "mean_basin_volumes_Å3": {"Na": 8.6, "Ag": 23.7, "O": 18.6}}, "structure": {"cell": {"a": 5.432, "b": 10.843, "c": 5.882}, "sites": [["Na", "4a", 0, 0, 0.25], ["Na", "8g", 0, 0.2604, 0.25], ["Ag", "4d", 0.5, 0, 0], ["O", "8j", 0.2258, 0.1353, 0]], "relaxed_in": "r²SCAN", "starting_structure": "a measured one from the Crystallography Open Database"}, "ground_state": {"method": "r²SCAN", "program": "our DFT code", "energy_above_hull_meV_per_atom": 0, "magnetic_order": "none"}, "notes_on_the_results": {"notes": ["The remaining notes are on the crystal's structure and ground state.", "Learned potentials relaxed some other structures of this formula and put them higher, and DFT didn't calculate them, so one may still be lower."]}, "run_times": {"this_property": ["Our DFT code, r²SCAN single point with Bader charges (12 atoms, 240 k-points): 11 s on 4 vCPUs (AMD EPYC)."]}}